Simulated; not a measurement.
{"formula": "Y2Fe3Al", "space_group": "P6_3/mmc", "property": "magnetic ground state among collinear orders", "method": {"name": "r²SCAN", "program": "dft", "known_error": "On metals of V to Ni other than oxides and halides in our tests, it told rightly whether a magnet has a net moment or is an antiferromagnet in 82 of 96, made strong magnets' net moments 14% too large on average, and gave moments to 13 of 22 that have no magnetic order. Its competing phases and elements may have used any of our builds. Put on one zero, their energies agreed within 0.13 meV per atom in nine of ten, but about one magnetic run in fifty ended in another state."}, "notes": ["The moments are spins alone, and a site's is that within a sphere whose radius is about 0.4 of its atom's shortest bond.", "r²SCAN puts the magnetic metals Cr, Fe and Co too low in energy beside many of their compounds, so one that has been made can seem unstable, most of all where that element is among its competing phases.", "Plain r²SCAN's moments in the antiferromagnetic metals that we tested were about right where the measured ones are large, but 1 to 2 μB too high where those are about 2 μB or less. Plain r²SCAN also gives moments, small or large, to many metals that have no magnetic order."], "caution": "Some of these results are doubtful; see the notes after them.", "values": {"magnetic_order": "antiferromagnetic", "kind_of_order_is_decided_in_this_method": true, "net_moment_μB_per_formula_unit": 0.0, "site_moments_μB": {"Y": [0.2, -0.2], "Fe": [2.63, -2.63]}, "list_of_orders": [{"order": "the ground state's order (spins opposed in none of the Fe–Fe pairs at 2.54 Å, none at 2.75 Å and all at 4.65 Å)", "energy_meV_per_magnetic_atom": -79}, {"order": "spins opposed in none of the Fe–Fe pairs at 2.54 Å, none at 2.75 Å and half at 4.65 Å", "energy_meV_per_magnetic_atom": -49}, {"order": "spins opposed in none of the Fe–Fe pairs at 2.54 Å, 2/3 at 2.75 Å and 2/3 at 4.65 Å", "energy_meV_per_magnetic_atom": -22}, {"order": "parallel spins", "energy_meV_per_magnetic_atom": 0}]}, "structure": {"cell": {"a": 5.292, "c": 8.684}, "sites": [["Y", "4f", "1/3", "2/3", 0.0641], ["Fe", "6h", 0.8312, 0.6624, 0.25], ["Al", "2a", 0, 0, 0]], "relaxed_in": "r²SCAN", "starting_structure": "a guess, made by putting other elements into a known structure and scaling its cell"}, "ground_state": {"method": "r²SCAN", "program": "dft", "energy_above_hull_meV_per_atom": 53}, "notes_on_the_results": {"notes": ["By their coarse meshes of k-points, the list's energies can be several meV off.", "Spins are parallel out to 4.58 Å, and opposed in all of the Fe–Fe pairs at 4.61 Å and in 2/5 at 5.29 Å. The spins form alternating (001) layers, 4.3 Å apart.", "This is the lowest state found from 15 collinear starts. The list's distances and energies, per Fe, are from rougher runs with fewer k-points, on the structure relaxed from parallel spins. With the two compared states relaxed and with the full k-points, this state lies 83 meV per Fe below parallel spins. The list leaves out further states, from +17.5 up."]}}